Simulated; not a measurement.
{"formula": "C20H14ClNO4", "space_group": "P-1", "property": "effective masses", "method": {"name": "r²SCAN+rVV10 without spin–orbit coupling or phonons, as the bare bands' conductivity masses, averaged over each edge's carriers at 300 K", "program": "The DFT code and BoltzTraP2 26.3.1"}, "notes": ["A carrier's mass is the harmonic mean over directions.", "The distance to the next band is the least at one k-point, among the states within 0.1 eV of the edge.", "A density-of-states mass gives the effective density of states at 300 K, and can lie under the conductivity mass where a band isn't parabolic.", "Values are capped at 50 mₑ. A heavier mass is only rough, and the interpolation's noise can make it far too light.", "Coordinates of k are in the reciprocal axes of the conventional cell.", "The remaining notes are on the crystal's structure and ground state.", "In a crystal of molecules, the gap in r²SCAN+rVV10 was typically 35 to 45% narrower than by G₀W₀ in our tests."], "structure": {"cell": {"a": 7.792, "b": 8.287, "c": 13.575, "alpha": 84.64, "beta": 84.34, "gamma": 65.01}, "sites": [["C", "2i", 0.0154, 0.4534, 0.2307], ["C", "2i", 0.0269, 0.8356, 0.4144], ["C", "2i", 0.0278, 0.2962, 0.0549], ["C", "2i", 0.0519, 0.2123, 0.9638], ["C", "2i", 0.0668, 0.9633, 0.2415], ["C", "2i", 0.0687, 0.833, 0.0842], ["C", "2i", 0.0837, 0.6984, 0.4879], ["C", "2i", 0.129, 0.8176, 0.3227], ["C", "2i", 0.139, 0.6396, 0.8832], ["C", "2i", 0.1453, 0.5616, 0.7963], ["C", "2i", 0.182, 0.391, 0.1705], ["C", "2i", 0.1866, 0.3142, 0.0832], ["C", "2i", 0.2087, 0.0735, 0.8242], ["C", "2i", 0.2271, 0.1545, 0.9063], ["C", "2i", 0.2421, 0.5419, 0.4679], ["C", "2i", 0.2911, 0.6611, 0.306], ["C", "2i", 0.3481, 0.5215, 0.3777], ["C", "2i", 0.3422, 0.9786, 0.7437], ["C", "2i", 0.3866, 0.1758, 0.9385], ["C", "2i", 0.3973, 0.0478, 0.365], ["H", "2i", 0.0053, 0.7114, 0.5594], ["H", "2i", -0.0098, 0.4839, 0.7017], ["H", "2i", 0.031, 0.91, 0.7296], ["H", "2i", 0.0982, 0.0422, 0.5715], ["H", "2i", 0.1893, 0.9773, 0.2025], ["H", "2i", 0.214, 0.8143, 0.0668], ["H", "2i", 0.2633, 0.653, 0.9039], ["H", "2i", 0.2746, 0.5125, 0.7487], ["H", "2i", 0.3086, 0.4014, 0.1895], ["H", "2i", 0.2973, 0.1767, 0.3352], ["H", "2i", 0.3255, 0.9632, 0.3919], ["H", "2i", 0.3743, 0.6497, 0.2358], ["H", "2i", 0.4728, 0.3991, 0.3645], ["H", "2i", 0.4699, 0.0687, 0.4238], ["O", "2i", 0.3543, 0.2594, 0.0259], ["O", "2i", 0.3379, 0.8518, 0.7068], ["O", "2i", 0.4679, 0.0462, 0.713], ["O", "2i", 0.4547, 0.8705, 0.1012], ["N", "2i", 0.028, 0.0814, 0.8336], ["Cl", "2i", 0.3115, 0.367, 0.5579]], "relaxed_in": "r²SCAN+rVV10", "starting_structure": "a measured one from the Crystallography Open Database"}, "values": {"electron_mass_mₑ": 19, "electron_masses_by_direction_mₑ": {"at 10° from a": 9.6, "at 10° from the normal to the ac plane": 22, "at 3° from the normal to the ab plane": "over 50"}, "electron_density_of_states_mass_mₑ": 9.1, "effective_density_of_conduction_states_at_300_K_per_cm3": 6.9e+20, "conduction_bottom_at": "zone-boundary point k = (0.5, 0.5, 0.5)", "distance_to_the_next_conduction_band_eV": 0.0, "hole_mass_mₑ": 13, "hole_masses_by_direction_mₑ": {"along b": 5.1, "at 4° from the normal to the bc plane": 36, "normal to the ab plane": "over 50"}, "hole_density_of_states_mass_mₑ": 8.2, "effective_density_of_valence_states_at_300_K_per_cm3": 5.9e+20, "valence_top_at": "zone-boundary point k = (0.5, 0, 0.5)", "distance_to_the_next_valence_band_eV": 0.16}, "ground_state": {"method": "r²SCAN+rVV10", "program": "dft", "energy_above_hull_meV_per_atom": 255, "magnetic_order": "none"}, "notes_on_the_results": {"notes": ["Electrons, whose edge lies at the zone-boundary point k = (0.5, 0.5, 0.5): 9.63 mₑ at 10° from a, 21.6 at 10° from the normal to the ac plane and 110 at 3° from the normal to the ab plane, with a harmonic mean of 18.9. Their density-of-states mass, with all bands and valleys, is 9.07 mₑ. At the edge's own wavevector, the next band lies 0.20 eV higher. Among the states within 0.1 eV of the edge, that vertical distance falls to zero.", "Holes, whose edge lies at the zone-boundary point k = (0.5, 0, 0.5): 5.07 mₑ along b, 35.9 at 4° from the normal to the bc plane and 1700 normal to the ab plane, with a harmonic mean of 13.3. Their density-of-states mass, with all bands and valleys, is 8.22 mₑ. At the edge's own wavevector, the next band lies 0.41 eV lower. Among the states within 0.1 eV of the edge, that vertical distance falls to about 0.16 eV.", "The remaining notes are on the crystal's structure and ground state.", "Its volume ends 7% smaller than in the measured structure from which it began. The calculation leaves out thermal and zero-point expansion."], "on_the_method": {"known_error": "We have no test on crystals of molecules or on bands as narrow as its electrons' and holes', whose masses depend strongly on the functional, and whose real carriers often hop as small polarons."}}, "run_times": {"this_property": ["r²SCAN+rVV10 single point with band energies, 4 runs (80 atoms, 18 k-points): from 32 s (bands at 42 k-points) to 1.7 min (bands at 320 k-points) on 16 vCPUs (Intel Xeon), summing to 5.0 min.", "BoltzTraP2, band interpolation and Boltzmann transport (80 atoms, 4 bands, 186 irreducible k-points): 2 s on 4 vCPUs (AMD EPYC).", "Together these used 80 vCPU-minutes."]}}